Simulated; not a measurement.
{"fragment": "WOF4", "formula": "WOF4", "covered_by": "H*, 9 in the cell, or 7.2 a nm²", "face": "tetragonal WSi₂(112)", "about": "Part of a network of reactions for the thermal atomic layer deposition of WSi2 on itself. The slab was cut from the crystal at rev-vdW-DF2's lattice (a = 3.226, c = 7.858 Å), and is 8.4 Å thick, with its lowest 57% of atoms held and Si outermost. In rev-vdW-DF2 it had the lowest surface energy of 19 endings of 9 low-index faces that aren't polar, each in its smallest cell, at chemical potentials midway between those of the film's equilibria with its two neighbouring solids. In rev-vdW-DF2's tests of this slab with Cl, CO and an adatom, a finer k-mesh than the energies' moved an energy of adsorption by up to 0.005 eV (0.3%), a wider cell (where the site was the same) by 0.04 eV (2.4%), and more held layers by 0.09 eV (5.5%), where the percentages are of those energies' mean size. Its outer atoms shift off their symmetric places, in patterns that lie within 0.02 eV a cell of one another. The film is taken to be this form of the crystal, though it may grow in another, or be amorphous.", "method": "Plane-wave PAW DFT in our DFT code. rev-vdW-DF2 made the structures and vibrations, from starts that learned potentials proposed, and r²SCAN+rVV10, optB88-vdW and RPBE are single points on those structures. optB88-vdW is close kin to rev-vdW-DF2, so their agreement shows little. RPBE has no dispersion, so it binds large fragments too weakly, to the slab and to each other. A star marks what is adsorbed. Energies are electronic, with no zero-point energy unless they say so. PET-MAD ran with D3 dispersion. The slab is W24Si60, with its lowest 48 atoms held, in a cell of 1.24 nm² by 27.5 Å, with a dipole correction. Its k-mesh is 2×2 shifted for structures and 3×3 for energies, which are extrapolated from a Gaussian smearing of 0.2 eV. Each energy had a search for lower electronic states. rev-vdW-DF2's also tested for a magnet, and the other methods have spin only where it found one. In a bond or a structure the slab's atoms are marked (s) and the layer's (l), and z is from the slab's highest atom under the layer alone. Atoms count as bonded within 1.22 times the sum of their covalent radii plus 0.1 Å, and hollows of different stacking aren't told apart. Wavenumbers are with the slab held still, so by the reduced mass the stretch of a bond to one of its atoms is too low, by up to about half where that atom is much the lighter. The layer is held still too, so the stretch of a heavy atom's bond to one of its light atoms can be several times too low. The layer's copies are spectators, and whatever the equation names is added to them. Every structure has that same count, which stay whole on the slab but are arranged anew, and its energy is taken against the layer alone, as its own search arranged it, which needn't be the lowest way. What is added can squeeze the spectators into the rest of a small cell, which can cost more than on a wide face at this coverage. Only a metal atom that is added, bare or in a complex, may bond to spectators, and not if one of its ligands is their like. Any other bond to one counts as another species, and so as another step. Whether such a layer would form, or last at a process's temperature, isn't tested here.", "the_layer_alone_in_rev-vdW-DF2": {"copies_by_their_bonds": {"H to 1 Si": 6, "H to 1 W": 3}}, "known_errors": ["Against 9 binding energies of H, O and small molecules on Ru, Rh and Ir, derived from measurements, the mean absolute error was 0.33 eV (29% of the mean size) in rev-vdW-DF2, 0.49 (43%) in r²SCAN+rVV10, 0.33 (29%) in optB88-vdW and 0.29 (25%) in RPBE. In rev-vdW-DF2, all of them were too strong. RPBE's error is mostly that of NH₃ and two alkanes, which it binds too weakly or not at all. In rev-vdW-DF2, 7 differences between them of over 0.2 eV (0.61 on average) were 25% off, and 100% had the right sign. So rev-vdW-DF2 missed our pass mark (0.2 eV and 25%, with differences under 50% off and 85% right in sign). Trends between faces are barely tested. No measured case had a halogen, a precursor or a large ligand, or was on Mo or a compound.", "In all 26 whole reactions that were checked against tabulated enthalpies (of metal halides, carbonyls and RuO₄), all four methods put the way from the gaseous precursor to the film too far uphill, by a mean 1.6 to 1.9 eV a molecule (47% to 57% of the mean size). Their spread doesn't show this error, and how it's shared among the steps is unknown.", "That check is of clean faces. Among spectators only two values were checked, water's binding among O on Ru and CO's barrier to burning among O on Rh (with 0.44 of a layer, against the measured 0.5), and the mean absolute error was 0.18 eV (20% of the mean size) in rev-vdW-DF2, 0.33 (37%) in r²SCAN+rVV10, 0.18 (21%) in optB88-vdW and 0.27 (30%) in RPBE. These are too few for a pass.", "A lower arrangement may exist. A fragment that is no step's reactant has seldom had such a start.", "Of 161 random states and tops on covered faces, a search twice as long from another seed found one lower by over 0.1 eV for 29 (18%), by 1.12 eV at most, and only a higher one for 25. It found one for 1 of the 2 that had none.", "In 14 random cases with no spin in the narrower cells, VASP's r²SCAN+rVV10 gave the saddles' heights over their two ends within 0.008 eV of this program's on average (1.0% of their mean size), and 0.04 eV at worst."], "search": "The learned potential PET-MAD relaxed 56 starts, and then 32 changes to the lowest. The starts brought the free molecule down onto the layer or into a hole in it, or took its poses from the clean face, so a lower form may lie behind a barrier. Another learned potential relaxed the lowest again. DFT relaxed 6 of the proposed structures.", "reaction": "WOF4(g) → WOF4*", "its_energy_eV": {"covered": {"rev-vdW-DF2": -0.49, "r²SCAN+rVV10": -0.59, "optB88-vdW": -0.62, "RPBE": 0.06, "range": "0.68 eV, 155% of their mean size (0.13 eV without RPBE)", "signs": "differ, but only by RPBE's"}, "clean": {"rev-vdW-DF2": -0.56, "r²SCAN+rVV10": -0.63, "optB88-vdW": -0.69, "RPBE": -0.02}}, "rise_from_the_clean_face_eV": {"rev-vdW-DF2": 0.07, "r²SCAN+rVV10": 0.04, "optB88-vdW": 0.08, "RPBE": 0.08, "range": "0.04 eV, of values near zero (0.04 eV without RPBE)", "signs": "agree"}, "in_rev-vdW-DF2": {"bonded": "no bond to the slab", "bonded_on_the_clean_face": "W to 1 Si", "bonds_to_the_slab_Å": "none, and the nearest contact is 3.36 Å", "own_bonds_Å": {"W1–F2": 1.87, "W1–F3": 1.86, "W1–F4": 1.88, "W1–F5": 1.88, "W1–O6": 1.69}, "bader_charge_e": -0.13, "bader_charges_e": {"W1": 3.06, "F2": -0.6, "F3": -0.59, "F4": -0.62, "F5": -0.63, "O6": -0.75}, "work_function_eV": {"the_layer_alone": 4.82, "with_it": 5.32}, "wavenumbers_cm-1": "12 20 38 43 75 78 149 215 217 233 286 288 309 606 640 651 666 1022", "to_the_nearest_spectators_Å": ["W1–H(l) 2.27", "F5–H(l) 2.93", "F5–H(l) 3.10"], "structure_Å": "W1 0.00 0.00 3.36; F2 1.86 0.08 3.26; F3 0.16 -1.78 3.90; F4 -1.71 -0.43 2.72; F5 -0.02 1.41 2.12; O6 -0.34 0.79 4.82; H(l) 0.48 -1.16 1.47; H(l) -2.81 2.06 1.48; H(l) -1.49 3.57 0.44"}, "notes": ["WOF4* is bound differently on the clean face (W to 1 Si), so the two faces' values are of unlike states."], "run_times": ["a search for a fragment's layers with the learned potential PET-MAD (113 atoms): 2,451 s on 16 vCPUs (AMD EPYC).", "anneals by molecular dynamics, and relaxations with a learned potential, and not DFT (93 atoms): 118 s on one shared H100.", "relaxations with a learned potential, and not DFT, 2 runs (93 to 99 atoms): 2 s each on one shared H100.", "rev-vdW-DF2 relaxation of a slab in our DFT code, 10 runs (93 to 99 atoms): 58 to 534 s each on 16 vCPUs (AMD EPYC, Intel Xeon).", "rev-vdW-DF2 single point on a slab in our DFT code, with a search for lower electronic states, 4 runs (93 to 99 atoms): 25 to 627 s each on 16 vCPUs (AMD EPYC, Intel Xeon).", "a search for a fragment's poses with the learned potential PET-MAD (90 atoms): 1,081 s on 16 vCPUs (AMD EPYC).", "a search for a fragment's poses among spectators with the learned potential PET-MAD (99 atoms): 350 s on 16 vCPUs (AMD EPYC).", "r²SCAN+rVV10 single point on a slab in our DFT code, with a search for lower electronic states, 2 runs (93 to 99 atoms): 112 to 117 s each on 16 vCPUs (AMD EPYC).", "optB88-vdW single point on a slab in our DFT code, with a search for lower electronic states, 2 runs (93 to 99 atoms): 31 to 156 s each on 16 vCPUs (AMD EPYC, Intel Xeon).", "RPBE single point on a slab in our DFT code, with a search for lower electronic states, 2 runs (93 to 99 atoms): 34 to 60 s each on 16 vCPUs (AMD EPYC, Intel Xeon).", "rev-vdW-DF2 force constants of an adsorbate by finite differences in our DFT code (99 atoms): 399 s on 16 vCPUs (AMD EPYC)."]}